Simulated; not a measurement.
{"formula": "YInO3", "space_group": "P6_3cm", "property": "pair of antisites", "of": {"defect": "In and Y on each other's sites", "charge": 0}, "method": {"name": "r²SCAN supercell, relaxed in a fixed cell", "program": "dft", "known_error": "It wasn't checked against measurement; in seven tests a larger cell changed it by up to 0.34 eV, and may change it by more where the two atoms aren't neighbours or leave their sites."}, "notes": ["Two nearby atoms of unlike elements, from among In and Y, were exchanged in a supercell of 90 atoms that repeats every 10.9 Å, and all atoms were relaxed in the fixed cell.", "Only the neutral defect was calculated, though in a crystal with a gap a charged one may cost less.", "An element's sites are numbered in the order in which the structure lists them.", "The remaining notes are on the crystal's structure and ground state.", "The gap in r²SCAN is typically 20 to 30% too narrow, by our tests."], "caution": "The crystal's structure or ground state is in some doubt; see the notes after the results.", "structure": {"cell": {"a": 6.288, "c": 12.27}, "sites": [["Y", "2a", 0, 0, 0], ["Y", "4b", "1/3", "2/3", 0.0356], ["In", "6c", 0.3334, 0, 0.2702], ["O", "2a", 0, 0, 0.3022], ["O", "4b", "1/3", "2/3", 0.2422], ["O", "6c", 0.3059, 0, 0.0991], ["O", "6c", 0.3622, 0, 0.4397]], "relaxed_in": "r²SCAN", "starting_structure": "a measured one from the Crystallography Open Database"}, "values": {"energy_to_exchange_two_nearby_atoms_eV": 1.07}, "ground_state": {"method": "r²SCAN", "program": "dft", "energy_above_hull_meV_per_atom": 4, "magnetic_order": "none"}, "notes_on_the_results": {"notes": ["The cheapest pair is In–Y2 (3.56 Å), whose exchange takes 1.07 eV.", "The mean distance to the atoms that were nearest to each site goes from 2.11 to 2.17 Å with Y on In's site (5 O) and from 2.36 to 2.37 Å with In on Y2's site (7 O, which end at 2.22 to 3.17 Å). The only distance that shortens by 0.4 Å or more, to under 3.6 Å, is O–Y, from 3.60 to 3.07 Å.", "The crystal's gap in r²SCAN is 2.64 eV, and the swap leaves no level deep in it, and no free electrons or holes.", "A learned potential (PET-OMat) gave DFT its first guesses, and found no other low minimum by pushing the atoms around this pair, leaving aside any in which it goes back. Also relaxed: In–Y2 (3.87 Å), 0.01 eV higher; In–Y1 (3.92 Å), 0.11 eV higher; In–Y1 (3.51 Å), 0.16 eV higher.", "The remaining notes are on the crystal's structure and ground state.", "Learned potentials relaxed some other structures of this formula and put them higher, and DFT didn't calculate them, so one may still be lower."]}, "run_times": {"this_property": ["The learned potential PET-OMat, relaxations of a supercell with an antisite pair (90 atoms, 4 defect positions): 37 s on 16 vCPUs (Intel Xeon).", "r²SCAN relaxation in a fixed cell, 5 runs (90 atoms, 2×2×2 k-mesh): from 28 s (5 steps) to 46 s (6 steps) on 16 vCPUs (AMD EPYC), summing to 2.8 min.", "r²SCAN single point, 11 runs (90 atoms): from 27 s (2×2×2 k-mesh, spin-polarised) to 83 s (3×3×3 k-mesh) on 16 vCPUs (AMD EPYC), summing to 8.9 min.", "r²SCAN single point, 2 runs (30 atoms): 19 s (24 k-points) and 24 s (81 k-points) on 4 vCPUs (Intel Xeon 6975P-C).", "Together these used 3.3 vCPU-hours.", "Its runs, timed or not, include those on the perfect crystal."]}}